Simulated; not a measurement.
{"formula": "LaFe4Al", "space_group": "Cmmm", "property": "relaxed structure and formation energy", "method": {"name": "r²SCAN", "program": "dft", "known_error": "On magnetic metals in our tests, it missed measured formation enthalpies by 0.08 eV per atom and volumes by 2% on average. Its competing phases and elements may have used any of our builds. Put on one zero, their energies agreed within 0.13 meV per atom in nine of ten, but about one magnetic run in fifty ended in another state."}, "notes": ["A learned potential took the relaxation's first steps, and DFT finished it. No distortion of lower symmetry was looked for, except any that an order of spins or orbitals brings, so the crystal may be unstable against one.", "The hull is built from a list of measured and predicted phases of these elements, in the same method. Most of those were relaxed by a learned potential and then loosely by DFT, which in a few left the potential's cell as it was.", "In our tests the cohesive energies of 22 transition metals missed by 0.4 eV per atom on average, and a compound carries its elements' errors in proportion.", "The states at the Fermi level are averaged over about 0.1 eV.", "A label such as Fe1 counts that element's sites, in the structure's order.", "The formation energy is relative to double hcp La, ferromagnetic bcc Fe and fcc Al.", "Our list of phases has no other structure of this formula, so none was compared.", "r²SCAN puts the magnetic metals Cr, Fe and Co too low in energy beside many of their compounds, so one that has been made can seem unstable, most of all where that element is among its competing phases. In our tests, the formation energies of CoSb, Co₂P, Zr₂Co, HfCo₂, FeGe, FeSi and Cr₃Si lay about 0.1 to 0.2 eV per atom above measured ones, but those of Pt's alloys with Cr or Fe (CrPt₃, FePt, FePt₃ and Fe₃Pt) lay about as far below.", "r²SCAN can give a metal moments that are too large, or that the real one lacks, and can choose the wrong order."], "values": {"formation_energy_eV_per_atom": -0.035, "energy_above_hull_meV_per_atom": 120, "cohesive_energy_eV_per_atom": 4.4, "band_gap_eV": 0.0, "states_at_fermi_level_per_eV_per_atom": 0.61, "unenhanced_sommerfeld_coefficient_mJ_per_K2_per_mol_of_atoms": 1.43, "density_g_per_cm3": 6.58, "volume_Å3_per_atom": 16.37, "magnetic_order": "antiferromagnetic", "kind_of_order_is_decided_in_this_method": true, "net_moment_μB_per_formula_unit": 0.0, "dimensions_of_bonding": 3, "is_polar": false, "nearest_neighbours_Å": {"Fe–Fe": 2.48, "Fe–Al": 2.61, "La–Fe": 2.98}, "neighbours": {"La": "14 Fe (2 at 2.98, 4 at 3.12 and 8 at 3.34 Å), 4 Al at 3.31 Å and 2 La at 4.00 Å", "Fe1": "6 Fe (4 at 2.48 and 2 at 2.64 Å), 2 Al at 2.68 Å and 4 La at 3.34 Å [icosahedron]", "Fe2": "6 Fe (4 at 2.48 and 2 at 2.94 Å), 2 Al at 2.61 Å and 3 La (1 at 2.98 and 2 at 3.12 Å)", "Al": "8 Fe (4 at 2.61 and 4 at 2.68 Å) and 4 La at 3.31 Å [distorted icosahedron]"}, "shortest_distances_of_other_pairs_Å": {"Al–Al": 4.0}, "lowest_mixture_of_other_formulas": [{"formula": "Fe", "share_of_atoms": 0.667}, {"formula": "LaAl", "space_group": "Cmcm", "share_of_atoms": 0.333, "formation_energy_eV_per_atom": -0.466, "structure_is_from": "the Materials Project"}], "energy_above_that_mixture_meV_per_atom": 120}, "structure": {"cell": {"a": 5.271, "b": 9.321, "c": 3.998}, "sites": [["La", "2a", 0, 0, 0], ["Fe", "4f", 0.25, 0.25, 0.5], ["Fe", "4i", 0, 0.3202, 0], ["Al", "2c", 0.5, 0, 0.5]], "relaxed_in": "r²SCAN", "before_relaxation": {"source": "a guess, made by putting other elements into another crystal's structure, and relaxing or resizing it with learned potentials", "space_group": "Cmmm", "cell": {"a": 5.199, "b": 9.271, "c": 4.049}, "sites": [["La", "2a", 0, 0, 0], ["Fe", "4f", 0.25, 0.25, 0.5], ["Fe", "4i", 0, 0.3235, 0], ["Al", "2c", 0.5, 0, 0.5]]}}, "notes_on_the_results": {"notes": ["The relaxed crystal is itself among the listed phases, one built by analogy with a form of LaNi₄Al."]}, "run_times": {"relaxation_and_ground_state": ["The learned potential PET-OMat, first guess at the structure, which DFT may not use (6 atoms): 10 s on 4 vCPUs (AMD EPYC).", "r²SCAN single point, 13 runs: from 6 s (6 atoms, 420 k-points, light settings) to 33 s (12 atoms, 210 k-points, spin-polarised, light settings) on 4 vCPUs (AMD EPYC), summing to 3.8 min.", "r²SCAN single point, 9 runs (12 atoms, spin-polarised): from 8 s (288 k-points, light settings) to 20 s (480 k-points) on 16 vCPUs (AMD EPYC), summing to 1.8 min.", "r²SCAN relaxation, 4 runs (spin-polarised): from 15 s (6 atoms, 420 k-points, 9 steps) to 22 s (12 atoms, 210 k-points, 6 steps) on 16 vCPUs (AMD EPYC), summing to 68 s.", "r²SCAN single point with band energies (12 atoms, 480 k-points, bands at 210 k-points, spin-polarised): 26 s on 16 vCPUs (AMD EPYC).", "Together these used 69 vCPU-minutes."]}}